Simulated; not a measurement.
{"series": "Ions by the loss of OH from Hf(NMe2)₄₋ₙ(OH)ₙ, in the gas", "what_changes": "the number of NMe2 ligands that OH replaces, n", "about": "These values are gathered from the members' own records, and the series may have further members that aren't given here. A pair of members is compared in the methods that have both. The methods disagree on it if two put it in opposite orders, each by more than any stated margin, and it's otherwise too close to tell if one is within that margin. Signs are counted likewise. A percentage is null where the mean size is within the margin. Agreement between methods doesn't show that they're right.", "quantities": [{"quantity": "the threshold at 0 K of dissociative attachment, with the electron on what is lost, in eV", "methods_and_checks": ["A threshold is the least energy that an electron has to bring for the parts at rest, with no barrier or resonance calculated, and a negative one means that the step gives out energy. Single points in PySCF, in a triple-zeta basis with diffuse functions (quadruple zeta for CCSD(T)), on ωB97X-D3(BJ) structures, with a shared spin–orbit shift and, unless the value is vertical, zero-point energy. A member may never have been made. Each ion has the lowest form that any start reached. Other isomers weren't searched for, and may lie lower. Thresholds of attachment aren't checked against measurements."], "members": [{"member": "e⁻ + Hf(NMe2)3(OH) → Hf(NMe2)3 + OH⁻", "ωB97M-V": 4.14, "PBE0-D3(BJ)": 4.02, "r²SCAN-D4": 4.02, "B2GP-PLYP-D3(BJ)": 4.08}, {"member": "e⁻ + Hf(NMe2)2(OH)2 → Hf(NMe2)2(OH) + OH⁻", "ωB97M-V": 4.06, "PBE0-D3(BJ)": 3.95, "r²SCAN-D4": 3.93, "B2GP-PLYP-D3(BJ)": 4.0}, {"member": "e⁻ + Hf(NMe2)(OH)3 → Hf(NMe2)(OH)2 + OH⁻", "ωB97M-V": 3.95, "PBE0-D3(BJ)": 3.87, "r²SCAN-D4": 3.85, "B2GP-PLYP-D3(BJ)": 3.91, "CCSD(T)": 3.85}, {"member": "e⁻ + Hf(OH)4 → Hf(OH)3 + OH⁻", "ωB97M-V": 3.96, "PBE0-D3(BJ)": 3.89, "r²SCAN-D4": 3.89, "B2GP-PLYP-D3(BJ)": 3.92, "CCSD(T)": 3.87}], "agreement": {"margin": 0.05, "all methods": {"on_each_member's_sign": {"agree": 4, "disagree": 0}, "on_each_pair's_order": {"agree": 4, "disagree": 0, "too_close_to_tell": 2}}, "PBE0-D3(BJ) against ωB97M-V": {"on_each_member's_sign": {"agree": 4, "disagree": 0}, "on_each_pair's_order": {"agree": 5, "disagree": 0, "too_close_to_tell": 1}, "mean_difference": -0.095, "mean_absolute_difference_as_percent_of_the_mean_size": 2.4, "mean_absolute_difference_in_changes_between_members_as_percent_of_their_mean_size": 26.9}, "r²SCAN-D4 against ωB97M-V": {"on_each_member's_sign": {"agree": 4, "disagree": 0}, "on_each_pair's_order": {"agree": 4, "disagree": 0, "too_close_to_tell": 2}, "mean_difference": -0.105, "mean_absolute_difference_as_percent_of_the_mean_size": 2.6, "mean_absolute_difference_in_changes_between_members_as_percent_of_their_mean_size": 29.9}, "B2GP-PLYP-D3(BJ) against ωB97M-V": {"on_each_member's_sign": {"agree": 4, "disagree": 0}, "on_each_pair's_order": {"agree": 5, "disagree": 0, "too_close_to_tell": 1}, "mean_difference": -0.05, "mean_absolute_difference_as_percent_of_the_mean_size": 1.2, "mean_absolute_difference_in_changes_between_members_as_percent_of_their_mean_size": 11.9}, "CCSD(T) against ωB97M-V": {"on_each_member's_sign": {"agree": 2, "disagree": 0}, "on_each_pair's_order": {"agree": 0, "disagree": 0, "too_close_to_tell": 1}, "mean_difference": -0.095, "mean_absolute_difference_as_percent_of_the_mean_size": 2.4, "mean_absolute_difference_in_changes_between_members_as_percent_of_their_mean_size": null}}}, {"quantity": "the threshold at 0 K of dissociative ionisation, in eV", "methods_and_checks": ["A threshold is the least energy that an electron has to bring for the parts at rest, with no barrier or resonance calculated, and a negative one means that the step gives out energy. Single points in PySCF, in a triple-zeta basis with diffuse functions (quadruple zeta for CCSD(T)), on ωB97X-D3(BJ) structures, with a shared spin–orbit shift and, unless the value is vertical, zero-point energy. A member may never have been made. Each ion has the lowest form that any start reached. Other isomers weren't searched for, and may lie lower. The check that follows covers only the members that are marked as within it. On 16 measured thresholds of dissociative ionisation (of halomethanes, three hydrides and three carbonyls), ωB97M-V is off by a mean of 0.25 eV (2.1%), which passes the limit of 3% that was set beforehand, as do its trends."], "members": [{"member": "e⁻ + Hf(NMe2)3(OH) → Hf(NMe2)3⁺ + OH + 2 e⁻", "ωB97M-V": 11.07, "PBE0-D3(BJ)": 10.84, "r²SCAN-D4": 10.88, "B2GP-PLYP-D3(BJ)": 10.99}, {"member": "e⁻ + Hf(NMe2)2(OH)2 → Hf(NMe2)2(OH)⁺ + OH + 2 e⁻", "ωB97M-V": 11.31, "PBE0-D3(BJ)": 11.1, "r²SCAN-D4": 11.14, "B2GP-PLYP-D3(BJ)": 11.26}, {"member": "e⁻ + Hf(NMe2)(OH)3 → Hf(NMe2)(OH)2⁺ + OH + 2 e⁻", "ωB97M-V": 11.59, "PBE0-D3(BJ)": 11.42, "r²SCAN-D4": 11.48, "B2GP-PLYP-D3(BJ)": 11.58, "CCSD(T)": 11.61}, {"member": "e⁻ + Hf(OH)4 → Hf(OH)3⁺ + OH + 2 e⁻", "ωB97M-V": 12.04, "PBE0-D3(BJ)": 11.89, "r²SCAN-D4": 11.96, "B2GP-PLYP-D3(BJ)": 12.07, "CCSD(T)": 12.1}], "agreement": {"margin": 0.05, "all methods": {"on_each_member's_sign": {"agree": 4, "disagree": 0}, "on_each_pair's_order": {"agree": 6, "disagree": 0}}, "PBE0-D3(BJ) against ωB97M-V": {"on_each_member's_sign": {"agree": 4, "disagree": 0}, "on_each_pair's_order": {"agree": 6, "disagree": 0}, "mean_difference": -0.19, "mean_absolute_difference_as_percent_of_the_mean_size": 1.7, "mean_absolute_difference_in_changes_between_members_as_percent_of_their_mean_size": 8.8}, "r²SCAN-D4 against ωB97M-V": {"on_each_member's_sign": {"agree": 4, "disagree": 0}, "on_each_pair's_order": {"agree": 6, "disagree": 0}, "mean_difference": -0.137, "mean_absolute_difference_as_percent_of_the_mean_size": 1.2, "mean_absolute_difference_in_changes_between_members_as_percent_of_their_mean_size": 12.2}, "B2GP-PLYP-D3(BJ) against ωB97M-V": {"on_each_member's_sign": {"agree": 4, "disagree": 0}, "on_each_pair's_order": {"agree": 6, "disagree": 0}, "mean_difference": -0.0275, "mean_absolute_difference_as_percent_of_the_mean_size": 0.4, "mean_absolute_difference_in_changes_between_members_as_percent_of_their_mean_size": 11.6}, "CCSD(T) against ωB97M-V": {"on_each_member's_sign": {"agree": 2, "disagree": 0}, "on_each_pair's_order": {"agree": 1, "disagree": 0}, "mean_difference": 0.04, "mean_absolute_difference_as_percent_of_the_mean_size": 0.3, "mean_absolute_difference_in_changes_between_members_as_percent_of_their_mean_size": 8.9}}}, {"quantity": "the threshold at 0 K of dissociative attachment, with the electron on what remains, in eV", "methods_and_checks": ["A threshold is the least energy that an electron has to bring for the parts at rest, with no barrier or resonance calculated, and a negative one means that the step gives out energy. Single points in PySCF, in a triple-zeta basis with diffuse functions (quadruple zeta for CCSD(T)), on ωB97X-D3(BJ) structures, with a shared spin–orbit shift and, unless the value is vertical, zero-point energy. A member may never have been made. Each ion has the lowest form that any start reached. Other isomers weren't searched for, and may lie lower. Thresholds of attachment aren't checked against measurements."], "members": [{"member": "e⁻ + Hf(NMe2)3(OH) → Hf(NMe2)3⁻ + OH", "ωB97M-V": 5.73, "PBE0-D3(BJ)": 5.5, "r²SCAN-D4": 5.55, "B2GP-PLYP-D3(BJ)": 5.61}, {"member": "e⁻ + Hf(NMe2)2(OH)2 → Hf(NMe2)2(OH)⁻ + OH", "ωB97M-V": 5.5, "PBE0-D3(BJ)": 5.3, "r²SCAN-D4": 5.36, "B2GP-PLYP-D3(BJ)": 5.45}, {"member": "e⁻ + Hf(NMe2)(OH)3 → Hf(NMe2)(OH)2⁻ + OH", "ωB97M-V": 5.32, "PBE0-D3(BJ)": 5.13, "r²SCAN-D4": 5.21, "B2GP-PLYP-D3(BJ)": 5.27, "CCSD(T)": 5.16}, {"member": "e⁻ + Hf(OH)4 → Hf(OH)3⁻ + OH", "ωB97M-V": 5.22, "PBE0-D3(BJ)": 5.05, "r²SCAN-D4": 5.16, "B2GP-PLYP-D3(BJ)": 5.2, "CCSD(T)": 5.11}], "agreement": {"margin": 0.05, "all methods": {"on_each_member's_sign": {"agree": 4, "disagree": 0}, "on_each_pair's_order": {"agree": 5, "disagree": 0, "too_close_to_tell": 1}}, "PBE0-D3(BJ) against ωB97M-V": {"on_each_member's_sign": {"agree": 4, "disagree": 0}, "on_each_pair's_order": {"agree": 6, "disagree": 0}, "mean_difference": -0.198, "mean_absolute_difference_as_percent_of_the_mean_size": 3.6, "mean_absolute_difference_in_changes_between_members_as_percent_of_their_mean_size": 11.1}, "r²SCAN-D4 against ωB97M-V": {"on_each_member's_sign": {"agree": 4, "disagree": 0}, "on_each_pair's_order": {"agree": 5, "disagree": 0, "too_close_to_tell": 1}, "mean_difference": -0.123, "mean_absolute_difference_as_percent_of_the_mean_size": 2.3, "mean_absolute_difference_in_changes_between_members_as_percent_of_their_mean_size": 22.8}, "B2GP-PLYP-D3(BJ) against ωB97M-V": {"on_each_member's_sign": {"agree": 4, "disagree": 0}, "on_each_pair's_order": {"agree": 6, "disagree": 0}, "mean_difference": -0.06, "mean_absolute_difference_as_percent_of_the_mean_size": 1.1, "mean_absolute_difference_in_changes_between_members_as_percent_of_their_mean_size": 17.5}, "CCSD(T) against ωB97M-V": {"on_each_member's_sign": {"agree": 2, "disagree": 0}, "on_each_pair's_order": {"agree": 0, "disagree": 0, "too_close_to_tell": 1}, "mean_difference": -0.135, "mean_absolute_difference_as_percent_of_the_mean_size": 2.6, "mean_absolute_difference_in_changes_between_members_as_percent_of_their_mean_size": 50.0}}}]}